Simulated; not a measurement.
{"formula": "NaNbTe2", "space_group": "P6_3/mmc", "property": "refractive index and optical absorption", "method": {"name": "r²SCAN+rVV10 by independent particles, moved to HSE06's gap, without excitons, local fields, phonons or spin–orbit coupling", "program": "dft", "known_error": "In our tests on 54 crystals with direct gaps over 1.2 eV, it missed the refractive index measured below the gap by 3% on average, while Abbe numbers were about a quarter too high, and absorption near the edge was often only half the measured."}, "notes": ["If p, d or f levels of Te form a band edge, spin–orbit coupling mixes them, which can shrink the spread between polarisations.", "The remaining notes are on the crystal's structure and ground state.", "Without spin–orbit coupling, a narrow gap in r²SCAN+rVV10 of a compound of Sb, Te, Hg or Tl can be too wide as well as too narrow."], "caution": "Some of these results are doubtful; see the notes after them.", "values": {"refractive_index_at_long_wavelengths": 3.62, "electronic_permittivity": 13.3, "refractive_index_at_589_nm": 3.31, "refractive_index_at_589_nm_by_polarisation": {"across c": 3.45, "along c": 3.05}, "birefringence_at_long_wavelengths": 0.852, "birefringence_at_589_nm": 0.401, "abbe_number": null, "onset_of_direct_absorption_at_1_per_μm_eV": 1.17, "onset_above_band_gap_eV": 0.31, "onset_of_direct_absorption_at_10_per_μm_eV": 1.51, "direct_absorption_at_589_nm_per_μm": 27, "efficiency_of_an_ideal_solar_cell_0.5_μm_thick_by_direct_absorption_percent": 21.8}, "structure": {"cell": {"a": 3.801, "c": 16.023}, "sites": [["Na", "2a", 0, 0, 0], ["Nb", "2b", 0, 0, 0.25], ["Te", "4f", "1/3", "2/3", 0.1401]], "relaxed_in": "r²SCAN+rVV10", "starting_structure": "a calculated one from the Alexandria database"}, "ground_state": {"method": "r²SCAN+rVV10", "program": "dft", "energy_above_hull_meV_per_atom": 4, "magnetic_order": "none"}, "notes_on_the_results": {"notes": ["Every transition is moved up by 0.18 eV, which makes the least direct gap 1.17 eV, as in HSE06. The band gap in HSE06 is 0.87 eV, and without phonons nothing is absorbed between the two.", "The transition across r²SCAN+rVV10's least direct gap, at H, is allowed: its Kane energy 2|p|²/m is 1.85 eV, as a mean over polarisations (2.8 across c and 0.00 along c). Several states lie at each end, and the Kane energy is summed over those at one end.", "Some polarisation reaches 1 per μm at 1.17 eV, and at 1.63 eV all of them do, a spread of 0.45 eV. By axis, it is first reached at 1.17 eV across c and 1.63 eV along c.", "Up to 8 eV, the mean ε₂, smoothed by 0.1 eV, has peaks of 13 at 1.8 eV, 15 at 2.5 eV and 14 at 4.0 eV.", "Light of 589 nm lies above the direct gap, so the index there is the real part of a complex one, which we haven't tested and which can change fast with the wavelength. The mean index doesn't rise from 656 nm to 486, where it is 3.69 and 3.34, so it has no Abbe number.", "The mean indices, the absorption, its onsets and the efficiency are from n and k averaged over the three principal polarisations, whose permittivities are the eigenvalues of the complex tensor. The electronic permittivity is the mean of those eigenvalues in the static limit, and so needn't be the mean index squared. At 589 nm the three polarisations have indices of 3.05, 3.45 and 3.45, and coefficients 4πk/λ of 11, 35 and 35 per μm. Where the polarisations differ much, a real film or powder can be far from their mean, depending on its grains' size and orientation.", "Sunlight (AM1.5G) offers 52.1 mA/cm² above the band gap of 0.87 eV, of which a film 500 nm thick on a mirror, with no reflection at its front, absorbs 41.3 by direct transitions. With only the radiative loss of a perfect absorber with that gap, a film's efficiency would be 21.8%.", "Spin–orbit coupling, which is left out, narrows the least direct gap by 0.15 eV, and may move the onsets by as much.", "The onsets share the error of HSE06's gap. In our tests on 27 semiconductors to which it gave under 1 eV, HSE06 missed the measured gap by 0.2 eV on average."]}, "run_times": {"this_property": ["HSE06 single point with band energies (8 atoms, 98 k-points, bands at 5 k-points): 40 s on 16 vCPUs (Intel Xeon).", "HSE06 single point (8 atoms, 98 k-points): 19 s on 16 vCPUs (AMD EPYC).", "r²SCAN+rVV10 single point with independent-particle optics (8 atoms, 243 k-points, 101 bands, k·p interpolation between the k-points): 76 s on 4 vCPUs (Intel Xeon).", "r²SCAN+rVV10 single point with independent-particle optics (8 atoms, 243 k-points, 1 k-point for the optics, 23 empty bands): 36 s on 4 vCPUs (Intel Xeon).", "Together these used 23 vCPU-minutes."]}}